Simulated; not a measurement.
{"material": "amorphous Hf₅₆Ta₃₄Ba₁₀ oxide", "family": "amorphous high-κ oxides", "design": {"base": "Hf", "second": "Ta", "second_percent": 34, "third": "Ba", "third_percent": 10, "fourth": null, "fourth_percent": 0, "nitrogen": 0}, "nominal_atomic_percent": {"Ba": 3.26, "Hf": 18.24, "O": 67.43, "Ta": 11.07}, "method": "One cell of this glass, which learned potentials quenched from the melt and DFT then relaxed. One cell's values scatter about the glass's. Springs kept the hot anions from pairing. So fast a quench leaves more disorder than a real glass has, and the composition may really crystallise or unmix. VASP then calculated the cells in r²SCAN+rVV10 at one k-point, without spin. A cell counts as relaxed if no force is over 0.15 eV/Å. A learned potential proposes how the ions follow a strain or a field, and directions in which it slides are pinned. That can leave one cell's modulus a fifth too high. The moduli are Voigt's averages, an upper bound. Neighbours are counted within 1.32 times the cation's usual distance to its three nearest anions, and their means are over the cations. The mean bond length averages each kind of bond's median. The formation energy is from the elements' crystals and molecules, whose runs had their own cutoff and k-meshes, with no correction. The electrons' responses are plain r²SCAN's. The spectrum is of independent electrons on a finer mesh, with the empty bands raised by HSE06's shift. Tauc's line is fitted where α is 30,000 to 200,000 per cm, and no gap is given where it ends well below the cells' lowest transitions. The index is at 633 nm, from ε∞ in a finite field, with that spectrum's dispersion.", "check_against_measurements": {"summary": "Against measurements on dense films and bulk glasses of oxides and oxynitrides, this method's mean error, and its root-mean-square error in a change, were: density 1% low and 5% (45 cases); Young's modulus 18% low and 21% (29 cases); index 1% high and 3% (34 cases); dielectric constant κ 3% low and 37% (76 cases); Tauc gap 13% low and 23% (31 cases, and 1 with no value). Over amorphous materials of all sorts, they were 1% high and 2% for 50 bond lengths, and 1% high and 13% for 53 coordination numbers. No formation energy or thermal conductivity was compared.", "properties": {"density": {"bar": "met", "least_change_taken_as_resolved": "12%"}, "Young's modulus": {"bar": "missed, with an error in a change of 21% (23% among films), against a bar of 11% and 64% for predicting no change", "least_change_taken_as_resolved": "26%"}, "refractive index": {"bar": "missed, with an error in a change of 4.1% among films, against a bar of 3.5% and 19% for predicting no change", "least_change_taken_as_resolved": "7%"}, "dielectric constant κ": {"bar": "missed, with an error in a change of 37% (45% among films), against a bar of 15% and 90% for predicting no change", "least_change_taken_as_resolved": "57%"}, "Tauc gap": {"bar": "missed, with an error in a change of 23%, against a bar of 9% and 39% for predicting no change", "least_change_taken_as_resolved": "26%"}, "mean bond length": {"bar": "missed, with an error in a change of 2.7% among films, against a bar of 2% and 22% for predicting no change", "least_change_taken_as_resolved": "4%"}, "mean coordination number": {"bar": "missed, with an error in a change of 13% (15% among films), against a bar of 10% and 69% for predicting no change", "least_change_taken_as_resolved": "17%"}}}, "atoms_in_the_cell": {"Ba": 4, "Hf": 18, "O": 65, "Ta": 10}, "density_g_per_cm3": 8.422, "youngs_modulus_gpa": 97.006, "mean_coordination": 6.656, "mean_bond_length_angstrom": 2.223, "formation_energy_ev_per_atom": -3.477, "static_dielectric_constant": 17.186, "refractive_index": 2.049, "tauc_gap_ev": 5.024, "bulk_modulus_gpa": 79.209, "shear_modulus_gpa": 37.428, "electronic_dielectric_constant": 4.068, "hse06_gap_between_levels_at_gamma_ev": 4.967, "failures": [], "structure_from_the_learned_potential": {"cubic_cell_side_angstrom": 10.985, "positions_angstrom": {"Ba": [[6.787, 3.31, 8.162], [4.281, 0.117, 8.139], [4.541, 5.527, 2.962], [2.031, 7.498, 9.019]], "Hf": [[5.267, 8.526, 6.098], [8.509, 0.931, 2.647], [9.052, 0.552, 9.131], [2.22, 10.721, 4.644], [5.159, 10.121, 2.966], [1.37, 5.212, 0.884], [9.997, 9.291, 4.311], [7.171, 0.282, 5.882], [4.97, 2.437, 4.585], [10.068, 1.364, 5.865], [3.162, 1.598, 2.029], [3.355, 3.006, 9.81], [2.304, 2.883, 6.634], [8.431, 8.66, 7.607], [0.441, 2.93, 3.299], [10.433, 5.822, 6.724], [1.884, 8.288, 2.021], [6.383, 0.837, 0.208]], "O": [[0.574, 8.955, 0.369], [6.876, 10.891, 2.153], [2.737, 6.695, 1.144], [1.031, 8.787, 4.059], [1.339, 6.932, 6.421], [5.252, 5.231, 8.357], [7.134, 0.994, 9.209], [8.445, 0.094, 0.256], [2.712, 4.731, 10.402], [1.659, 1.396, 3.421], [5.128, 2.277, 10.465], [9.168, 9.495, 9.371], [6.76, 7.312, 6.839], [10.489, 4.45, 2.012], [8.905, 10.777, 7.146], [7.739, 2.396, 1.221], [6.603, 9.795, 7.212], [4.514, 8.124, 8.019], [3.115, 9.027, 0.195], [4.564, 2.872, 2.632], [10.813, 0.198, 10.464], [1.946, 10.533, 1.801], [0.211, 6.246, 10.419], [5.541, 1.325, 6.216], [10.696, 5.694, 4.625], [0.22, 10.809, 5.235], [0.779, 4.441, 7.415], [5.542, 8.361, 1.949], [3.929, 2.877, 7.922], [9.427, 8.31, 5.94], [2.287, 6.474, 3.631], [2.524, 0.973, 6.204], [5.225, 7.016, 10.429], [8.259, 4.874, 3.294], [10.31, 1.801, 7.862], [8.754, 10.948, 4.529], [1.982, 3.6, 2.069], [9.073, 7.79, 0.373], [8.784, 4.723, 6.067], [0.221, 3.649, 10.735], [3.386, 8.994, 3.381], [4.011, 0.617, 3.851], [4.595, 0.223, 1.28], [10.26, 1.935, 1.801], [10.028, 7.236, 8.174], [1.621, 2.488, 8.739], [2.5, 1.482, 0.034], [9.038, 7.735, 3.38], [6.998, 1.861, 3.974], [9.741, 10.096, 2.288], [9.217, 2.556, 9.907], [3.24, 9.329, 5.915], [0.535, 2.745, 5.395], [9.474, 2.442, 4.049], [7.69, 7.167, 9.16], [9.597, 4.834, 8.583], [4.286, 6.963, 5.298], [5.863, 9.956, 10.311], [8.66, 5.026, 0.099], [2.124, 10.168, 9.155], [3.404, 3.552, 5.161], [0.296, 6.841, 2.042], [6.105, 9.789, 4.718], [6.147, 4.076, 5.057], [8.164, 2.131, 6.239]], "Ta": [[10.899, 3.345, 8.877], [9.393, 6.406, 9.962], [9.829, 6.104, 3.081], [1.627, 10.696, 10.841], [2.459, 7.57, 5.062], [9.352, 3.292, 0.692], [4.931, 8.657, 0.237], [5.855, 6.873, 8.573], [7.944, 3.655, 4.753], [9.697, 9.565, 0.408]]}}, "structure_relaxed_by_dft": {"cubic_cell_side_angstrom": 10.924, "positions_angstrom": {"Ba": [[6.717, 3.3, 8.074], [4.285, 0.12, 8.126], [4.689, 5.51, 2.807], [1.959, 7.467, 8.868]], "Hf": [[5.231, 8.439, 6.09], [8.497, 0.906, 2.633], [8.989, 0.583, 9.084], [2.214, 10.641, 4.743], [5.143, 10.014, 2.971], [1.404, 5.225, 0.94], [9.943, 9.186, 4.319], [7.132, 0.262, 5.854], [4.931, 2.393, 4.528], [10.033, 1.323, 5.854], [3.087, 1.511, 1.985], [3.374, 3.07, 9.759], [2.287, 2.922, 6.619], [8.378, 8.599, 7.597], [0.481, 2.909, 3.304], [10.334, 5.907, 6.645], [1.81, 8.354, 1.916], [6.34, 0.855, 0.244]], "O": [[0.539, 8.941, 0.25], [6.826, 10.84, 2.183], [2.757, 6.761, 1.172], [1.017, 8.679, 3.99], [1.335, 6.917, 6.301], [5.159, 5.181, 8.446], [7.069, 1.011, 9.179], [8.398, 0.146, 0.309], [2.723, 4.784, 10.388], [1.618, 1.313, 3.434], [5.111, 2.314, 10.467], [9.039, 9.465, 9.364], [6.728, 7.236, 6.856], [10.503, 4.438, 2.047], [8.871, 10.689, 7.117], [7.694, 2.395, 1.247], [6.568, 9.725, 7.196], [4.482, 8.068, 8.022], [3.041, 9.041, 0.017], [4.559, 2.752, 2.573], [10.709, 0.258, 10.37], [1.926, 10.516, 1.674], [0.245, 6.219, 10.41], [5.496, 1.299, 6.183], [10.558, 5.759, 4.565], [0.225, 10.659, 5.303], [0.737, 4.501, 7.362], [5.503, 8.289, 1.948], [3.941, 2.879, 7.876], [9.416, 8.119, 5.946], [2.273, 6.135, 3.635], [2.506, 0.988, 6.236], [5.25, 6.997, 10.461], [8.201, 4.807, 3.234], [10.265, 1.806, 7.834], [8.731, 10.848, 4.525], [1.993, 3.466, 1.986], [9.006, 7.759, 0.445], [8.751, 4.686, 6.028], [0.213, 3.664, 10.69], [3.317, 8.872, 3.306], [3.966, 0.555, 3.834], [4.558, 0.09, 1.238], [10.231, 1.927, 1.796], [10.036, 7.264, 8.207], [1.624, 2.595, 8.699], [2.553, 1.45, 10.854], [8.873, 7.714, 3.375], [6.978, 1.818, 3.978], [9.735, 10.029, 2.304], [9.136, 2.591, 9.856], [3.274, 9.244, 5.879], [0.539, 2.731, 5.394], [9.452, 2.386, 4.037], [7.667, 7.142, 9.15], [9.487, 4.872, 8.562], [4.34, 6.923, 5.136], [5.892, 9.885, 10.257], [8.638, 5.055, 0.22], [2.006, 10.16, 8.909], [3.377, 3.51, 5.106], [0.29, 6.874, 2.032], [6.088, 9.694, 4.714], [6.108, 4.03, 5.015], [8.133, 2.101, 6.219]], "Ta": [[10.808, 3.392, 8.824], [9.362, 6.394, 9.95], [9.709, 6.112, 2.997], [1.596, 10.668, 10.624], [2.47, 7.425, 4.877], [9.323, 3.293, 0.718], [4.858, 8.668, 0.245], [5.814, 6.823, 8.604], [7.912, 3.606, 4.721], [9.615, 9.534, 0.414]]}}, "run_times": ["melt and quench on the learned potential PET-MAD-S 1.6 (with VASP's single points, to correct its pressure), 6 runs (97 to 102 atoms): 7,218 to 10,060 s each on 4 vCPUs (AMD EPYC, Intel Xeon).", "r²SCAN+rVV10 relaxation in VASP, 6 runs (97 to 102 atoms): 334 to 3,930 s each on 16 vCPUs (AMD EPYC, Intel Xeon).", "r²SCAN response to a field in VASP, 4 runs (97 to 102 atoms): 1,608 to 2,796 s each on 16 vCPUs (AMD EPYC).", "r²SCAN+rVV10 force constants in VASP, 4 runs (97 to 102 atoms): 677 to 1,007 s each on 16 vCPUs (AMD EPYC).", "r²SCAN+rVV10 elastic constants in VASP, 6 runs (97 to 102 atoms): 1,097 to 1,574 s each on 16 vCPUs (AMD EPYC, Intel Xeon).", "HSE06 levels in VASP, 4 runs (97 to 102 atoms): 214 to 366 s each on 16 vCPUs (AMD EPYC, Intel Xeon).", "r²SCAN optical spectrum in VASP, 4 runs (97 to 102 atoms): 642 to 1,405 s each on 16 vCPUs (AMD EPYC, Intel Xeon)."]}